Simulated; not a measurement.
{"formula": "CdZnTe2", "space_group": "R3m", "property": "vacancy", "of": {"defect": "Cd vacancy", "charge": 0}, "method": {"name": "r²SCAN+rVV10 supercell, relaxed in a fixed cell", "program": "dft", "known_error": "In 25 pure metals the vacancy's energy was 0.3 eV from the measured one on average and up to 1.1 eV off, and five vacancies other than O's in compounds with a gap were 0.2 to 1.1 eV too low; no alloy or metallic compound was checked, and of magnetic compounds only two oxides, whose O vacancies were 0.3 and 0.9 eV too high."}, "notes": ["It is in a supercell of 64 atoms that repeats every 12.6 Å.", "In the compound the chemical potential of Cd is at most its element's, and wherever it is lower, the vacancy costs less by as much.", "This functional tends to spread holes that may really be localised, with a distortion and a deep level, and no starting structure was made to localise a single one.", "Only the neutral defect was calculated, though in a crystal with a gap a charged one may cost less.", "The values leave out spin–orbit coupling.", "The remaining notes are on the crystal's structure and ground state.", "The gap in r²SCAN+rVV10 is typically 20 to 30% too narrow, by our tests.", "With spin–orbit coupling a gap in r²SCAN+rVV10 is usually too narrow, so it needn't be nearer the real one than the gap without."], "caution": "Some of these results are doubtful; see the notes after them.", "structure": {"cell": {"a": 4.446, "c": 21.933}, "sites": [["Cd", "3a", 0, 0, 0], ["Zn", "3a", 0, 0, 0.4977], ["Te", "3a", 0, 0, 0.128], ["Te", "3a", 0, 0, 0.6176]], "relaxed_in": "r²SCAN+rVV10", "starting_structure": "a calculated one from the Alexandria database"}, "values": {"formation_energy_with_its_atom_put_in_its_element_eV": 2.37, "the_same_with_no_atom_moved_eV": 2.94, "element_as": "hcp Cd (space group P6_3/mmc)", "change_of_net_moment_muB": 0.0}, "ground_state": {"method": "r²SCAN+rVV10", "program": "dft", "energy_above_hull_meV_per_atom": 21, "magnetic_order": "none"}, "notes_on_the_results": {"notes": ["Relaxing moves the nearest atoms: 4 Te by 0.23 to 0.37 Å inwards.", "The crystal's gap in r²SCAN+rVV10 is 1.24 eV, and the vacancy leaves 2.0 holes in the valence band or near it. Electrons or holes crowd the band of so small a cell, and an estimate of that, 0.13 eV, has been taken off the energy. Even so, the vacancy's energy can lie 0.5 eV from a lone one's.", "A learned potential (PET-OMat) gave DFT its first guess, and found no other low minimum by pushing the atoms around this vacancy. From the undistorted crystal, DFT reached the same energy. Two further starting structures for DFT had a new bond between two of the vacancy's anions. Those gave no clearly lower form. Also relaxed: the same site from a starting structure with bonded anions, 0.41 eV higher (its largest move is Te's 1.11 Å and its shortest new contact is Te–Te at 2.82 Å). A hybrid might put the form with bonded anions lowest, since a functional without exact exchange favours holes that are spread out. HSE with 34.5% exact exchange and spin–orbit coupling puts the Te–Te pair of CdTe's Cd vacancy 0.52 eV under the tetrahedral form (Kavanagh et al., arXiv:2103.00984).", "The remaining notes are on the crystal's structure and ground state.", "Another structure of this formula, one from the Materials Project in space group I-42d, lies 18 meV per atom below the crystal."]}, "run_times": {"this_property": ["The learned potential PET-OMat, relaxations of a supercell with a vacancy (63 atoms, 1 defect position): 34 s on 16 vCPUs (AMD EPYC).", "r²SCAN+rVV10 relaxation in a fixed cell, 8 runs (4 k-points): from 31 s (64 atoms, 4 steps) to 67 s (63 atoms, 8 steps) on 16 vCPUs (Intel Xeon), summing to 6.5 min.", "r²SCAN+rVV10 single point, 11 runs (63 atoms, spin-polarised): from 22 s (4 k-points) to 3.2 min (3×3×3 k-mesh) on 16 vCPUs, summing to 13 min.", "r²SCAN+rVV10 single point, 2 runs (4 atoms): 6 s (64 k-points) and 11 s (432 k-points) on 4 vCPUs (Intel Xeon).", "Together these used 5.5 vCPU-hours.", "Its runs, timed or not, include those on the perfect crystal, but not any shared ones behind its element's energy."]}}